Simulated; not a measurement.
{"formula": "AcFeTh2N5", "space_group": "I4/mcm", "property": "orbital make-up of the electronic states", "method": {"name": "r²SCAN, with Löwdin's projections of the states", "program": "our DFT code", "known_error": "In our tests on 61 crystals, our DFT code and VASP agreed within 0.05 eV on a centre and 1 point on a share nine times in ten, but another choice of orbitals often changes a share by 10 to 60% of itself, and typically moves a centre by 0.1 eV, or by 0.3 for an early metal's d and 0.7 for a metal's p."}, "notes": ["Our DFT code projects the states on free atoms' orbitals, made orthogonal by Löwdin's method, and our own script averages over energy, so counts and shares are approximate.", "A shell's centre is the mean energy of the middle 80% of its filled states, over all its element's atoms, and its marks are the means around their 10% and 90% points. Its count includes its share of the bonds, so a formally empty shell has one too.", "What a shell has below the lowest energy that is counted, as in the 2s bands of N, O and F, is left out, so its count can be short.", "Energies are from the Fermi level, and states are counted down to −12 eV. A shell may have gaps between its marks, so its centre is a mean and needn't be a level. Weight in a distant band can pull a mark far out, and the centre too.", "Densities of states are of both spins, and are converged to about 5%, except beside narrow peaks and in dips. Those at the Fermi level are averaged over about 0.1 eV, so beside a steep edge they take in its tail.", "The rest of the states lies in shells that aren't named, such as most elements' outer s, or in no orbital, as between the atoms. Most metals' empty p shells aren't projected on, so their neighbours' counts and shares take in part of that weight.", "The d shells of Ac and Th are wide enough to take in part of the neighbours' states, so their weight in the filled states and at the Fermi level can be too high.", "The f shell of Ac is empty in the free atom, so its count is mixed in from other states, and its weight in the filled states and at the Fermi level depends much on the projection.", "The f shell of Th is empty in the free atom, so its count is mixed in from other states, and its weight in the filled states and at the Fermi level depends much on the projection.", "These states are calculated without spin–orbit coupling, which would split Th 5f and Th 6d.", "The remaining notes are on the crystal's structure and ground state.", "r²SCAN can give a metal moments that are too large, or that the real one lacks, and can choose the wrong order."], "caution": "The crystal's structure or ground state is in some doubt; see the notes after the results.", "values": {"filled_shells": {"Fe 3d": {"electrons_per_atom": 6.0, "centre_eV": -4.37, "lower_mark_eV": -5.9, "upper_mark_eV": -1.4}, "Ac 6d": {"electrons_per_atom": 1.3, "centre_eV": -3.21, "lower_mark_eV": -4.9, "upper_mark_eV": -1.6}, "Ac 5f": {"electrons_per_atom": 0.4, "centre_eV": -2.68, "lower_mark_eV": -5.0, "upper_mark_eV": -1.0}, "Th 6d": {"electrons_per_atom": 1.6, "centre_eV": -3.52, "lower_mark_eV": -5.3, "upper_mark_eV": -1.6}, "Th 5f": {"electrons_per_atom": 0.7, "centre_eV": -2.43, "lower_mark_eV": -4.4, "upper_mark_eV": -0.9}, "N 2p": {"electrons_per_atom": 3.9, "centre_eV": -3.07, "lower_mark_eV": -5.1, "upper_mark_eV": -1.3}}, "states_at_the_fermi_level_per_eV_per_atom": 0.22, "mean_states_per_eV_per_atom_in_ranges_from_the_fermi_level": {"−1.5 to 0 eV": 0.33, "−0.3 to 0 eV": 0.31, "0 to 0.3 eV": 0.36, "0 to 1.5 eV": 0.37}, "shares_at_the_fermi_level_percent": {"N 2p": 49, "Fe 3d": 27, "Th 5f": 7, "Th 6d": 7, "Ac 6d": 3, "Ac 5f": 2, "the rest": 6}, "states_at_the_fermi_level_per_eV_per_atom_of_its_element": {"Fe 3d": 0.53, "Ac 6d": 0.059, "Ac 5f": 0.04, "Th 6d": 0.067, "Th 5f": 0.069, "N 2p": 0.19}}, "structure": {"cell": {"a": 6.869, "c": 11.387}, "sites": [["Fe", "4b", 0, 0.5, 0.25], ["Ac", "4a", 0, 0, 0.25], ["Th", "8h", 0.1768, 0.6768, 0], ["N", "4c", 0, 0, 0], ["N", "16l", 0.1411, 0.6411, 0.3598]], "relaxed_in": "r²SCAN", "starting_structure": "a calculated one from the Alexandria database"}, "ground_state": {"method": "r²SCAN", "program": "our DFT code", "energy_above_hull_meV_per_atom": 35, "magnetic_order": "antiferromagnetic"}, "notes_on_the_results": {"notes": ["Within 1.5 eV of the Fermi level the density of states, per eV and atom and averaged over about 0.1 eV, is highest (1.01) at +0.85 eV. It stays above half of that from +0.68 to +1.03 eV. Within 1.5 eV of the Fermi level it is lowest (0.012) at −0.55 eV.", "The remaining notes are on the crystal's structure and ground state.", "A distortion to a lower symmetry strains the crystal by up to 1.2% and shifts atoms by up to 0.03 Å, which is averaged out in the structure that is given."]}, "run_times": {"this_property": ["Our DFT code, r²SCAN single point with density of states (36 atoms, 100 k-points, 567-point k-mesh for the density of states, spin-polarised): 23 min on 16 vCPUs (Intel Xeon)."]}}